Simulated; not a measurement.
{"material": "amorphous SiO₂/largely crystalline HfO₂ with an oxide layer of 50% Ba and 50% Tl", "family": "dipole layers between amorphous silica and largely crystalline hafnia", "design": {"dopant": "Tl", "codopant": "Ba", "share": 50}, "added_cations_1e14_per_cm2": {"Ba": 3.63, "Tl": 3.63}, "method": "Learned potentials made this structure. NEP89 quenched the two films, and PET-MAD relaxed them, and then, with every mass set to 25 u, melted the middle of the stack at 5000 K, held it at 3200 K for 4.5 ps, cooled it to 1400 K in 9 ps and then to 100 K, and relaxed it. r²SCAN at 500 eV (PAW, Γ point, dipole correction) then relaxed it for up to 12 steps, towards 0.12 eV/Å. Atoms tagged 0 stayed where the potentials put them, and those tagged 2 moved as one body. The undoped stacks' and crystalline oxides' values were calculated beforehand in the DFT code, with the same PAW files. A threshold shift is the vacuum step of a blank, which is the same stack with a layer of HfO₂, less this stack's.", "check_against_measurements": "This method missed its check: for six elements, differences between mean shifts were 0.32 V off, where 0.25 was allowed and predicting no change gives 0.44. That supports a large change's direction, and not its size. The other quantities are unchecked. No measured shift was compared for Ba. No measured shift was compared for Tl.", "limits": "There is no silicon channel, gate metal or fixed charge, and the layer was put at the interface by hand. The potentials have no explicit long-range electrostatics. PET-MAD's energies favour large dipoles more than r²SCAN's do, so it probably exaggerates differences between layers. The slab's free faces can set its gap. The melt's height is fixed by an assumed volume for each oxide, which the added thickness mostly repeats.", "note": "This is one small glass. Its step scatters from glass to glass by 0.6 to 1.2 V, depending on the layer, so only the mean of many is a prediction. A state's shares are as the DFT code divides it among the atoms, and another division would give other shares.", "zero_of_the_shifts": "The blank only adds HfO₂ to HfO₂, which should shift nothing, yet its vacuum step lies 0.26 ± 0.05 V from that of the stack with no layer, for an unknown cause. So the zero of these shifts is unsure by about that much, and those from the blank were mostly more negative than the measured ones.", "threshold_shift_of_all_cells_V": {"mean": -1.198, "standard_error": 0.087, "cells": 123, "mean_from_the_stack_with_no_layer": -0.944}, "r2SCAN": {"vacuum_step_hafnia_less_silica_eV": 0.191, "slab_gap_eV": 3.564, "highest_filled_state_shares": {"O": 0.73, "Si": 0.0, "Hf": 0.04, "Tl": 0.22, "Ba": 0.01}, "lowest_empty_state_shares": {"O": 0.27, "Si": 0.0, "Hf": 0.03, "Tl": 0.59, "Ba": 0.11}, "threshold_shift_V": -1.741, "largest_force_left_eV_per_angstrom": 0.054, "dopants": {"Ba": {"effective_coordination_number": 4.58, "oxygen_bond_angstrom": 2.65, "share_of_its_oxygens_on_Si": 0.56, "share_of_its_oxygens_on_Hf": 0.56}, "Tl": {"effective_coordination_number": 2.96, "oxygen_bond_angstrom": 2.544, "share_of_its_oxygens_on_Si": 0.36, "share_of_its_oxygens_on_Hf": 0.73}}, "Si_O_Si_bridges": 44, "oxygens_on_one_Si": 8, "O_O_bonds": 0}, "structure_from_the_learned_potentials": {"cell_angstrom": [10.5, 10.5, 30.0], "elements": "O O Si O O O O O O O Si O O O Si Si O O Si Si O O Si Si O O Si O Si Si O Si Si Si Si Si O Si Si O Si O Si O O O O O Si O O O O O O Si O O O O O O O Si O O Si O O O O O Hf O O Hf O O O O O Hf Hf Hf O Hf O O O O Hf O O O Hf O O Hf Hf O O O O O O O Hf O O O Hf Hf Hf O O O O O O O O Hf O O O Hf Hf Hf O Hf O Hf O O Hf O O O O Hf Hf Hf O O Tl Tl O Ba Tl O O O Ba Tl O Ba Ba O", "tags": "01011101001011010000100101111100011100000000010100001111011111011111100021121221221111222221221111221121121221112112212122112112122221121122122111111111111111", "positions_angstrom": [[8.918, 8.432, 8.672], [3.278, 10.462, 12.582], [9.775, 1.052, 7.438], [7.976, 10.335, 10.445], [9.758, 8.683, 11.178], [5.562, 0.631, 11.364], [4.837, 8.443, 8.27], [0.965, 6.685, 10.644], [6.283, 1.078, 8.886], [0.777, 1.049, 6.851], [6.635, 8.068, 12.291], [5.702, 6.305, 5.841], [0.905, 0.173, 11.221], [4.873, 6.56, 10.251], [7.134, 6.383, 6.714], [1.652, 10.149, 12.588], [3.78, 4.45, 5.586], [2.109, 9.531, 5.726], [1.842, 8.138, 6.567], [5.511, 2.351, 8.24], [7.433, 8.923, 13.336], [2.535, 3.349, 7.54], [4.111, 5.93, 6.237], [7.858, 3.92, 10.686], [6.579, 3.515, 8.017], [1.481, 8.516, 12.541], [0.601, 1.349, 10.162], [4.216, 5.025, 12.412], [0.36, 7.603, 11.748], [8.507, 8.801, 10.197], [4.159, 5.885, 7.861], [8.142, 3.76, 7.739], [2.794, 3.078, 9.109], [7.784, 3.834, 14.85], [1.484, 3.508, 11.686], [9.759, 5.19, 12.925], [8.94, 2.442, 7.139], [2.239, 0.499, 6.424], [9.228, 8.556, 7.081], [8.087, 7.658, 6.312], [5.133, 6.892, 8.704], [8.111, 5.044, 6.714], [3.501, 2.99, 6.276], [4.367, 2.756, 9.309], [4.866, 2.257, 6.766], [0.188, 2.643, 11.049], [2.849, 6.98, 5.918], [6.369, 4.529, 10.847], [3.508, 9.333, 8.599], [3.264, 0.193, 7.705], [6.653, 6.576, 8.256], [2.259, 8.384, 8.136], [7.278, 7.935, 10.76], [0.744, 4.546, 12.709], [8.991, 4.84, 14.313], [4.391, 9.963, 11.523], [0.204, 7.961, 6.624], [2.192, 4.104, 10.228], [7.562, 2.308, 10.937], [6.286, 6.514, 12.602], [2.514, 2.612, 12.452], [0.951, 0.227, 13.895], [8.663, 4.085, 9.25], [6.846, 0.959, 10.39], [3.598, 9.735, 10.139], [8.8, 4.627, 11.749], [5.37, 5.656, 11.535], [1.965, 1.703, 9.39], [7.873, 3.939, 16.487], [9.102, 10.183, 6.829], [2.8, 1.732, 5.493], [9.939, 0.973, 9.058], [10.364, 8.008, 24.08], [3.396, 7.622, 18.764], [8.611, 5.17, 20.857], [6.864, 2.76, 24.082], [1.673, 5.218, 20.848], [1.617, 4.053, 24.454], [3.364, 1.285, 22.693], [5.088, 10.468, 20.835], [10.362, 9.26, 22.497], [3.364, 2.759, 24.08], [2.277, 4.004, 17.377], [0.0, 9.164, 20.252], [8.6, 9.808, 20.732], [5.764, 4.166, 16.794], [8.614, 1.614, 24.507], [3.364, 6.536, 22.695], [6.865, 6.535, 22.694], [8.613, 9.303, 24.454], [8.614, 5.423, 22.982], [6.454, 10.356, 18.655], [10.365, 6.538, 22.691], [1.613, 1.612, 24.505], [1.666, 1.173, 19.04], [1.211, 2.255, 17.3], [5.218, 6.161, 16.987], [10.278, 3.894, 20.386], [3.364, 8.009, 24.082], [5.114, 1.613, 24.506], [1.666, 10.454, 20.839], [3.349, 10.468, 18.79], [10.364, 1.286, 22.694], [6.851, 7.653, 18.857], [3.749, 3.86, 16.054], [5.115, 6.863, 24.506], [5.13, 6.474, 19.093], [6.863, 9.258, 22.498], [10.363, 4.01, 22.5], [3.321, 2.549, 18.776], [6.999, 3.868, 20.393], [6.717, 9.165, 20.263], [6.866, 8.008, 24.081], [1.698, 7.936, 20.623], [10.005, 6.782, 12.896], [5.11, 4.054, 24.455], [8.611, 4.055, 24.457], [7.834, 2.393, 14.182], [6.864, 1.286, 22.695], [5.75, 2.289, 17.517], [8.616, 6.862, 24.507], [5.114, 0.173, 22.982], [10.382, 7.585, 18.966], [1.41, 2.648, 20.414], [3.364, 4.009, 22.497], [3.397, 3.801, 20.439], [5.005, 1.242, 19.027], [1.613, 0.173, 22.979], [6.514, 4.804, 18.708], [5.114, 5.423, 22.982], [5.113, 9.303, 24.455], [8.613, 0.174, 22.982], [6.864, 4.008, 22.499], [0.129, 10.459, 18.749], [3.38, 9.027, 20.354], [1.612, 9.304, 24.453], [5.282, 2.67, 20.441], [1.786, 5.879, 16.924], [3.364, 9.258, 22.497], [10.364, 2.759, 24.082], [1.619, 6.509, 19.092], [1.613, 5.424, 22.982], [1.613, 6.863, 24.507], [0.358, 4.743, 18.701], [8.566, 1.404, 17.54], [2.525, 0.905, 15.577], [6.209, 4.366, 14.761], [3.579, 6.185, 14.772], [0.611, 5.69, 8.693], [5.081, 7.918, 20.629], [5.101, 8.671, 12.103], [3.35, 5.042, 18.86], [8.954, 0.398, 13.278], [5.866, 8.867, 16.721], [5.058, 5.199, 20.834], [4.854, 2.696, 13.174], [8.765, 6.109, 17.695], [8.625, 2.787, 19.874]]}, "structure_after_r2SCAN": {"cell_angstrom": [10.5, 10.5, 30.0], "elements": "O O Si O O O O O O O Si O O O Si Si O O Si Si O O Si Si O O Si O Si Si O Si Si Si Si Si O Si Si O Si O Si O O O O O Si O O O O O O Si O O O O O O O Si O O Si O O O O O Hf O O Hf O O O O O Hf Hf Hf O Hf O O O O Hf O O O Hf O O Hf Hf O O O O O O O Hf O O O Hf Hf Hf O O O O O O O O Hf O O O Hf Hf Hf O Hf O Hf O O Hf O O O O Hf Hf Hf O O Tl Tl O Ba Tl O O O Ba Tl O Ba Ba O", "tags": "01011101001011010000100101111100011100000000010100001111011111011111100021121221221111222221221111221121121221112112212122112112122221121122122111111111111111", "positions_angstrom": [[8.918, 8.432, 8.672], [3.322, 10.462, 12.569], [9.775, 1.052, 7.438], [7.956, 10.315, 10.442], [9.787, 8.719, 11.158], [5.58, 0.663, 11.358], [4.837, 8.443, 8.27], [0.948, 6.711, 10.558], [6.283, 1.078, 8.886], [0.777, 1.049, 6.851], [6.654, 8.028, 12.282], [5.702, 6.305, 5.841], [0.919, 0.196, 11.211], [4.871, 6.56, 10.246], [7.134, 6.383, 6.714], [1.699, 10.155, 12.552], [3.78, 4.45, 5.586], [2.109, 9.531, 5.726], [1.842, 8.138, 6.567], [5.511, 2.351, 8.24], [7.458, 8.835, 13.356], [2.535, 3.349, 7.54], [4.111, 5.93, 6.237], [7.885, 3.926, 10.696], [6.579, 3.515, 8.017], [1.56, 8.522, 12.438], [0.603, 1.365, 10.154], [4.199, 4.966, 12.343], [0.402, 7.633, 11.689], [8.516, 8.796, 10.198], [4.159, 5.885, 7.861], [8.142, 3.76, 7.739], [2.794, 3.078, 9.109], [7.928, 3.781, 14.684], [1.507, 3.509, 11.641], [9.838, 5.221, 12.873], [8.94, 2.442, 7.139], [2.239, 0.499, 6.424], [9.228, 8.556, 7.081], [8.087, 7.658, 6.312], [5.133, 6.892, 8.704], [8.111, 5.044, 6.714], [3.501, 2.99, 6.276], [4.367, 2.756, 9.309], [4.866, 2.257, 6.766], [0.186, 2.678, 11.005], [2.849, 6.98, 5.918], [6.397, 4.534, 10.818], [3.508, 9.333, 8.599], [3.264, 0.193, 7.705], [6.653, 6.576, 8.256], [2.259, 8.384, 8.136], [7.331, 7.881, 10.768], [0.812, 4.578, 12.648], [9.134, 4.854, 14.282], [4.428, 9.984, 11.504], [0.204, 7.961, 6.624], [2.19, 4.126, 10.191], [7.605, 2.313, 10.904], [6.238, 6.495, 12.591], [2.506, 2.557, 12.366], [1.005, 0.171, 13.88], [8.663, 4.085, 9.25], [6.864, 0.977, 10.389], [3.616, 9.754, 10.13], [8.834, 4.678, 11.725], [5.364, 5.62, 11.508], [1.965, 1.705, 9.374], [7.994, 3.79, 16.312], [9.102, 10.183, 6.829], [2.8, 1.732, 5.493], [9.939, 0.973, 9.058], [10.535, 7.918, 23.759], [3.552, 7.548, 18.461], [8.782, 5.081, 20.529], [7.034, 2.67, 23.761], [1.842, 5.132, 20.523], [1.788, 3.963, 24.133], [3.535, 1.195, 22.372], [5.245, 10.387, 20.508], [10.533, 9.169, 22.175], [3.535, 2.669, 23.759], [2.393, 3.927, 17.075], [0.16, 9.073, 19.94], [8.772, 9.737, 20.412], [5.884, 4.099, 16.562], [8.785, 1.524, 24.186], [3.535, 6.446, 22.374], [7.036, 6.445, 22.373], [8.783, 9.213, 24.133], [8.785, 5.332, 22.66], [6.642, 10.306, 18.351], [10.536, 6.447, 22.37], [1.784, 1.522, 24.184], [1.819, 1.087, 18.762], [1.351, 2.153, 17.0], [5.37, 6.115, 16.706], [10.445, 3.817, 20.07], [3.535, 7.919, 23.76], [5.284, 1.523, 24.185], [1.832, 10.364, 20.519], [3.503, 10.387, 18.467], [10.534, 1.196, 22.373], [7.032, 7.588, 18.545], [3.877, 3.794, 15.756], [5.285, 6.773, 24.185], [5.298, 6.42, 18.799], [7.034, 9.168, 22.177], [10.534, 3.92, 22.179], [3.456, 2.469, 18.484], [7.18, 3.782, 20.085], [6.89, 9.102, 19.949], [7.036, 7.918, 23.76], [1.861, 7.85, 20.318], [10.074, 6.816, 12.854], [5.28, 3.963, 24.134], [8.781, 3.965, 24.135], [8.004, 2.407, 13.907], [7.035, 1.196, 22.373], [5.838, 2.181, 17.151], [8.787, 6.772, 24.186], [5.285, 0.082, 22.66], [10.537, 7.494, 18.66], [1.544, 2.559, 20.116], [3.534, 3.919, 22.175], [3.577, 3.733, 20.124], [5.155, 1.156, 18.7], [1.783, 0.083, 22.658], [6.665, 4.741, 18.42], [5.284, 5.333, 22.661], [5.284, 9.213, 24.134], [8.783, 0.084, 22.66], [7.034, 3.918, 22.177], [0.302, 10.355, 18.425], [3.541, 8.95, 20.043], [1.783, 9.213, 24.131], [5.47, 2.59, 20.092], [1.934, 5.81, 16.597], [3.535, 9.167, 22.176], [10.535, 2.669, 23.761], [1.784, 6.438, 18.798], [1.784, 5.333, 22.661], [1.783, 6.772, 24.185], [0.535, 4.659, 18.375], [8.75, 1.294, 17.299], [2.685, 0.704, 15.517], [6.379, 4.343, 14.562], [3.676, 6.274, 14.672], [0.577, 5.652, 8.658], [5.252, 7.847, 20.315], [5.155, 8.692, 12.054], [3.513, 4.961, 18.528], [9.024, 0.3, 13.27], [6.173, 8.807, 16.391], [5.211, 5.12, 20.515], [4.821, 2.672, 13.245], [8.942, 6.044, 17.347], [8.792, 2.7, 19.543]]}, "run_times": ["melt and quench of 2 cells with the learned potential PET-MAD, 64 runs (158 atoms): 1,939 to 5,186 s each on 4 vCPUs (AMD EPYC, Intel Xeon).", "r²SCAN relaxation, 123 runs (158 atoms): 122 to 1,612 s each on 16 vCPUs (AMD EPYC, Intel Xeon).", "HSE06 single point, 4 runs (158 atoms): 371 to 1,193 s each on 16 vCPUs (AMD EPYC, Intel Xeon)."]}